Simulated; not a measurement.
{"formula": "LaH3", "space_group": "Fm-3m", "property": "electronic permittivity and Born charges", "method": {"name": "HSE06 perturbation theory, with the ions held, on the structure from r²SCAN", "program": "dft", "known_error": "In our tests of HSE06 on 19 crystals without moments, the electronic permittivity was typically 2% from the measured one, and at worst 35% too low."}, "notes": ["The indices and the reflectance, at normal incidence, hold well below the gap and above the vibrations, and the polarisability is by Clausius and Mossotti's relation.", "Tensors have x along a and y in the plane of a and b, and a Born tensor is that of the atom at its site's listed position, with a row for each direction of the field. An element's sites are numbered in the structure's order.", "The structure's stability wasn't tested in HSE06."], "caution": "Some of these results are doubtful; see the notes after them.", "values": {"electronic_permittivity": 9.23, "refractive_index": 3.04, "principal_refractive_indices": [3.038, 3.038, 3.038], "birefringence": 0.0, "reflectance_below_the_gap": 0.255, "electronic_polarisability_Å3_per_formula_unit": 7.57, "electronic_permittivity_tensor": [[9.23, 0, 0], [0, 9.23, 0], [0, 0, 9.23]], "born_charges_e": [{"site": "La", "mean": 4.43}, {"site": "H1", "mean": -1.66}, {"site": "H2", "mean": -1.38}]}, "structure": {"cell": {"a": 5.572}, "sites": [["La", "4a", 0, 0, 0], ["H", "4b", 0.5, 0.5, 0.5], ["H", "8c", 0.25, 0.25, 0.25]], "relaxed_in": "r²SCAN", "starting_structure": "a calculated one from the Materials Project"}, "ground_state": {"method": "r²SCAN", "program": "dft", "energy_above_hull_meV_per_atom": 0, "magnetic_order": "none"}, "notes_on_the_results": {"notes": ["Where the gap without exact exchange is narrow or closed, as it is here, HSE06's electronic permittivity can be far off.", "The remaining notes are on the crystal's structure and ground state.", "In r²SCAN, a gap as narrow as this crystal's is often half the real one, or less."]}, "run_times": {"this_property": ["HSE06 single point (4 atoms, 6×6×6 k-mesh): 4 s on 16 vCPUs (Intel Xeon).", "HSE06 DFPT permittivity and Born charges with their ground state (4 atoms, 6×6×6 k-mesh, 10×10×10 k-mesh for the field's response in a reduced basis, 12×12×12 k-mesh for the sum of the electric susceptibility, 3×3×3 k-mesh for the exact exchange in that response): 59 s on 16 vCPUs (Intel Xeon).", "Together these used 17 vCPU-minutes."]}}